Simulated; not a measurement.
{"formula": "C15H8F3NO2", "space_group": "Cc", "property": "refractive index and optical absorption", "method": {"name": "r²SCAN+rVV10 by independent particles, moved to HSE06's gap, without excitons, local fields, phonons or spin–orbit coupling", "program": "dft", "known_error": "In our tests on three crystals of molecules or rare-gas atoms the refractive index was 6 to 9% too high, partly because their relaxed cells are denser than the measured ones."}, "notes": ["Local fields, which are strong in a molecule or a molecular ion, would lower the index most along its bonds, and can halve the birefringence, though they hardly changed a carbonate's.", "The onsets rest on HSE06's gap, which is too narrow in such crystals, and leave out excitons, which lower a real edge and so take back much of that error, or reverse it. In our two tests, that gap lay 0.3 and 0.4 eV above the measured edge of absorption.", "Coordinates of k are in the reciprocal axes of the conventional cell.", "The remaining notes are on the crystal's structure and ground state.", "In a crystal of molecules, the gap in r²SCAN+rVV10 was typically 35 to 45% narrower than by G₀W₀ in our tests."], "structure": {"cell": {"a": 27.087, "b": 5.589, "c": 7.75, "beta": 95.44}, "sites": [["C", "4a", 0, 0.0156, 0], ["C", "4a", 0.0035, 0.4574, 0.8216], ["C", "4a", 0.0452, 0.1192, 0.9692], ["C", "4a", 0.047, 0.3369, 0.8816], ["C", "4a", 0.1674, 0.1918, 0.3124], ["C", "4a", 0.2226, 0.2057, 0.3243], ["C", "4a", 0.2457, 0.4088, 0.2655], ["C", "4a", 0.2505, 0.0168, 0.3991], ["C", "4a", 0.2971, 0.4224, 0.2805], ["C", "4a", 0.3018, 0.0292, 0.4144], ["C", "4a", 0.3247, 0.232, 0.3547], ["C", "4a", 0.4048, 0.4272, 0.4538], ["C", "4a", 0.4073, 0.0672, 0.3049], ["C", "4a", 0.4573, 0.3639, 0.4401], ["C", "4a", 0.4589, 0.1473, 0.3528], ["H", "4a", 0.0046, 0.3744, 0.2525], ["H", "4a", 0.0795, 0.0296, 0.0141], ["H", "4a", 0.0826, 0.4126, 0.8596], ["H", "4a", 0.2237, 0.4464, 0.7053], ["H", "4a", 0.2323, 0.1398, 0.9456], ["H", "4a", 0.316, 0.4237, 0.7327], ["H", "4a", 0.3242, 0.1158, 0.972], ["H", "4a", 0.4984, 0.3472, 0.0681], ["O", "4a", 0.3878, 0.4025, 0.0242], ["O", "4a", 0.3927, 0.109, 0.7253], ["N", "4a", 0.3769, 0.243, 0.3693], ["F", "4a", 0.1456, 0.3174, 0.1775], ["F", "4a", 0.1489, 0.2805, 0.4562], ["F", "4a", 0.1506, 0.0351, 0.7952]], "relaxed_in": "r²SCAN+rVV10", "starting_structure": "a measured one from the Crystallography Open Database"}, "values": {"refractive_index_at_long_wavelengths": 1.78, "electronic_permittivity": 3.16, "refractive_index_at_589_nm": 1.83, "refractive_index_at_589_nm_by_polarisation": {"along c": 1.61, "along b": 1.87, "perpendicular to the bc plane": 1.98}, "birefringence_at_long_wavelengths": 0.323, "birefringence_at_589_nm": 0.369, "abbe_number": 20, "onset_of_direct_absorption_at_1_per_μm_eV": 3.91, "onset_above_band_gap_eV": 0.04, "onset_of_direct_absorption_at_10_per_μm_eV": 4.73, "direct_absorption_at_589_nm_per_μm": 0, "efficiency_of_an_ideal_solar_cell_0.5_μm_thick_by_direct_absorption_percent": 0.1}, "ground_state": {"method": "r²SCAN+rVV10", "program": "dft", "energy_above_hull_meV_per_atom": 269, "magnetic_order": "none"}, "notes_on_the_results": {"notes": ["Every transition is moved up by 0.88 eV, which makes the least direct gap 3.88 eV, as in HSE06. That is also its band gap.", "The transition across r²SCAN+rVV10's least direct gap, at the zone-boundary point k = (1, 0, 0), is weak: its Kane energy 2|p|²/m is 0.15 eV, as a mean over polarisations. The first transition at that point whose mean Kane energy is 1 eV or more lies 0.95 eV higher.", "Some polarisation reaches 1 per μm at 3.88 eV, and at 4.24 eV all of them do, a spread of 0.36 eV. The first polarisation lies along c and the last nearly perpendicular to the bc plane, 90° apart.", "Up to 11 eV, the mean ε₂, smoothed by 0.1 eV, has 5 peaks, of which the lowest in energy and the most prominent are 0.58 at 4.3 eV, 8.1 at 5.1 eV, 3.5 at 6.4 eV and 1.5 at 7.1 eV.", "The remaining notes are on the crystal's structure and ground state.", "Its volume ends 5% smaller than in the measured structure from which it began. The calculation leaves out thermal and zero-point expansion."]}, "run_times": {"this_property": ["HSE06 single point with band energies (58 atoms, 25 k-points, bands at 5 k-points): 82 s on 32 vCPUs (Intel Xeon).", "r²SCAN+rVV10 single point with independent-particle optics (58 atoms, 30 k-points, 247 bands, k·p interpolation between the k-points): 46 s on 16 vCPUs (AMD EPYC).", "r²SCAN+rVV10 single point with independent-particle optics (58 atoms, 30 k-points, 1 k-point for the optics, 82 empty bands): 25 s on 16 vCPUs (AMD EPYC).", "Together these used 63 vCPU-minutes."]}}